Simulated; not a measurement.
{"material": "P6₃/mmc La(0001) on P-6m2 WN(0001)", "family": "joints between two conductors", "design": {"substrate": "WN", "film": "La", "fit": 1}, "method": "One abrupt interface between two stoichiometric slabs in vacuum, at 0 K, with the film strained to the substrate. Indices are on the axes of each space group's standard setting. Each crystal was relaxed beforehand in r²SCAN+rVV10 in VASP. The learned potential PET-MAD ranked its faces and endings, and with D3 chose the arrangement, and but for magnetic metals and some other magnets set the film's thinning and inner displacements and each slab's far face, which DFT holds as they are. r²SCAN+rVV10 in our DFT code (PAW, 480 eV, dipole correction) relaxed up to 6 Å on each side of the interface, and the same atoms of each slab alone, for up to three pairs of endings. The values are those of the pair with the highest work of separation less the cost of its two cuts, which is the potential's less what the bare slabs gain in DFT.", "check_against_measurements": {"summary": "The works were compared with published values for 30 pairs. The 6 pairs of solid elements, whose values rest on estimated surface energies, were 0.27 J/m² off (root mean square), but the 24 of a metal on a carbide, nitride or boride, mostly measured as liquid drops and then raised by 28% (the median by which the solid metals' calculated surface energies exceed their liquids' measured surface tensions), were 1.3 J/m² too high on average, and their differences hardly beat predicting none (1.15 against 1.26 J/m²). The work functions of 41 faces, nearly all of elements, were 0.31 eV off, and 0.11 eV too low on average. Works between other compounds, and the distance, are unchecked. About a fifth of the library was added after this comparison: most of its magnets, ordered alloys and semimetals, every crystal of over 24 atoms, and those with Pr, Nd or a noble gas.", "properties": {"work of separation": {"bar": "missed, with an error in a change of 1.18 J/m², against a bar of 0.45 and 1.44 for predicting no change", "least_change_taken_as_resolved": "1.45 J/m²"}, "contact potential": {"bar": "missed, with an error in a change of 0.41 eV, against a bar of 0.30 and 0.82 for predicting no change", "least_change_taken_as_resolved": "0.45 eV"}}}, "warnings": ["Nothing tests how far the two crystals would react in time, or whether this interface could be grown. Other faces, endings or oxygen contents can give very different values."], "caution": "Some of these results are doubtful; see the notes after them.", "substrate": {"formula": "WN", "space_group": "P-6m2", "lattice_lengths_A": [2.845, 2.845, 2.888], "face": "(0001)", "cells_in_the_ending": 1, "outer_planes_before_relaxing": "N, W at 1.4 Å, N at 2.9 Å", "on_the_relaxed_bare_face": "each element's outermost atom lies at a depth of 0.0 Å for N and 1.1 Å for W", "bare_work_function_eV": 7.13}, "film": {"formula": "La", "space_group": "P6_3/mmc", "lattice_lengths_A": [3.75, 3.75, 11.956], "face": "(0001)", "cells_in_the_ending": 1, "outer_planes_before_relaxing": "La, La at 3.0 Å", "note": "The lattice lengths are the unstrained crystal's, and the bare levels the strained film's.", "bare_work_function_eV": 3.38}, "fit": "4 cells of La(0001) on 7 of WN(0001), with [2-1-10] along [5-4-10], in 49.1 Å² and 72 atoms; the film is strained by +0.4% and +0.4% in the plane and −0.3% along its normal", "values": {"work_of_separation_J_per_m2": 4.93, "shortest_distance_across_A": 2.3, "contact_potential_eV": -3.75}, "standard_errors": {}, "definitions": {"work_of_separation_J_per_m2": "The energy to part the interface into two relaxed slabs, with the film still strained.", "shortest_distance_across_A": "The shortest distance between an atom of the substrate and one of the film.", "contact_potential_eV": "The film's work function less the substrate's, on the bare faces that join."}, "search": ["the learned potential PET-MAD, with D3's dispersion, relaxed 32 placings of 2 pairs of endings, and has a work of separation of 4.58 J/m² for this one", "WN ends, before relaxing and in one cell of its face, in N, W at 1.4 Å, N at 2.9 Å", "La ends, before relaxing and in one cell of its face, in La, La at 3.0 Å"], "other_endings": ["in the same DFT with WN ending in W, N at 1.4 Å, W at 2.9 Å, which ranks 1.34 J/m² behind: contact potential −1.90 eV and work of separation 3.57 J/m², with a bare work function of 5.28 eV for WN and La–W nearest across (its joined cell's furthest atom, of La, moved 3.21 Å; less sure, for a rearranged joined cell, a rearranged bare slab and a slab that may have changed form)"], "bonding": "shortest distance across 2.30 Å (La–N, the film's atom first); contacts within 1.17 times their covalent radii and 0.7 Å of both atoms' shortest: La–N 22.4 per nm² at 2.30–2.85 Å", "structure": {"cell_A": [[-1.422, 7.391, 0.0], [-5.69, -4.927, 0.0], [0.0, 0.0, 33.6]], "symbols": "W N W N W N W N W N W N W N W N W N W N W N W N W N W N W N W N W N W N W N W N W N W N W N W N W N W N W N W N La La La La La La La La La La La La La La La La", "substrate_atoms": 56, "positions_from_the_learned_potential_A": [[-4.26, -2.46, 6.65], [-4.26, -0.82, 8.08], [-4.26, -2.46, 9.45], [-4.26, -0.82, 10.9], [-4.26, -2.47, 12.32], [-4.26, -0.82, 13.75], [-4.26, -2.46, 15.17], [-4.32, -0.8, 16.39], [-5.68, 0.01, 6.65], [-5.68, 1.65, 8.08], [-5.68, 0.0, 9.45], [-5.69, 1.64, 10.9], [-5.69, 0.01, 12.33], [-5.69, 1.65, 13.78], [-5.7, 0.0, 15.18], [-5.68, 1.64, 16.48], [-2.84, 0.01, 6.65], [-2.84, 1.65, 8.08], [-2.84, 0.0, 9.45], [-2.84, 1.64, 10.9], [-2.84, 0.0, 12.34], [-2.86, 1.64, 13.78], [-2.84, 0.01, 15.22], [-2.84, 1.65, 16.49], [-4.26, 2.47, 6.65], [-4.26, 4.11, 8.08], [-4.26, 2.47, 9.45], [-4.26, 4.11, 10.9], [-4.27, 2.47, 12.33], [-4.26, 4.1, 13.78], [-4.27, 2.47, 15.22], [-4.28, 4.12, 16.48], [-5.68, -4.92, 6.65], [-5.68, -3.28, 8.08], [-7.1, 2.47, 9.45], [-5.69, -3.28, 10.9], [-0.01, -0.0, 12.34], [-5.69, -3.3, 13.74], [-1.42, 7.38, 15.23], [-5.65, -3.26, 16.38], [-1.42, 2.47, 6.65], [-1.41, 4.11, 8.08], [-1.41, 2.47, 9.45], [-1.42, 4.11, 10.9], [-1.43, 2.46, 12.32], [-1.43, 4.11, 13.76], [-1.43, 2.46, 15.17], [-1.41, 4.04, 16.41], [-2.84, 4.93, 6.65], [-1.41, -0.82, 8.08], [-2.84, 4.93, 9.45], [-1.42, -0.82, 10.9], [-2.85, 4.94, 12.34], [-1.42, -0.82, 13.8], [-2.86, 4.92, 15.23], [-1.43, -0.81, 16.55], [-6.1, 3.27, 26.95], [-6.79, 1.22, 24.19], [-2.51, 1.87, 21.12], [-4.25, 2.52, 18.5], [-5.39, -0.42, 26.95], [-6.08, -2.48, 24.19], [-3.26, 5.6, 21.14], [-3.35, -1.36, 18.35], [-3.25, 5.74, 26.95], [-3.94, 3.68, 24.19], [-5.32, -0.62, 21.45], [-1.29, 5.37, 18.3], [-2.54, 2.04, 26.95], [-3.23, -0.01, 24.19], [-6.03, 3.1, 21.19], [-1.01, 1.5, 18.38]], "relaxed_positions_A": [[-4.26, -2.46, 6.65], [-4.26, -0.82, 8.08], [-4.26, -2.46, 9.45], [-4.26, -0.82, 10.9], [-4.26, -2.46, 12.33], [-4.26, -0.81, 13.76], [-4.26, -2.46, 15.18], [-4.3, -0.81, 16.39], [-5.68, 0.01, 6.65], [-5.68, 1.65, 8.08], [-5.68, 0.0, 9.45], [-5.69, 1.64, 10.9], [-5.69, 0.01, 12.33], [-5.69, 1.65, 13.78], [-5.69, 0.0, 15.19], [-5.68, 1.64, 16.46], [-2.84, 0.01, 6.65], [-2.84, 1.65, 8.08], [-2.84, 0.0, 9.45], [-2.84, 1.64, 10.9], [-2.83, 0.0, 12.33], [-2.85, 1.64, 13.78], [-2.84, 0.01, 15.21], [-2.83, 1.66, 16.48], [-4.26, 2.47, 6.65], [-4.26, 4.11, 8.08], [-4.26, 2.47, 9.45], [-4.26, 4.11, 10.9], [-4.26, 2.47, 12.33], [-4.26, 4.11, 13.78], [-4.26, 2.47, 15.2], [-4.28, 4.14, 16.46], [-5.68, -4.92, 6.65], [-5.68, -3.28, 8.08], [-7.1, 2.47, 9.45], [-5.69, -3.28, 10.9], [0.0, -0.0, 12.34], [-5.69, -3.29, 13.76], [-1.42, 7.39, 15.21], [-5.66, -3.28, 16.39], [-1.42, 2.47, 6.65], [-1.41, 4.11, 8.08], [-1.41, 2.47, 9.45], [-1.42, 4.11, 10.9], [-1.42, 2.47, 12.32], [-1.43, 4.11, 13.76], [-1.42, 2.46, 15.18], [-1.41, 4.06, 16.43], [-2.84, 4.93, 6.65], [-1.41, -0.82, 8.08], [-2.84, 4.93, 9.45], [-1.42, -0.82, 10.9], [-2.84, 4.94, 12.34], [-1.42, -0.82, 13.79], [-2.85, 4.93, 15.22], [-1.43, -0.82, 16.51], [-7.5, 4.69, 27.14], [-8.19, 2.64, 24.38], [-2.69, 2.05, 21.14], [-4.28, 2.63, 18.44], [-6.79, 1.0, 27.14], [-7.48, -1.05, 24.38], [-3.02, 5.67, 21.19], [-3.29, -1.22, 18.42], [-4.66, 7.16, 27.14], [-5.34, 5.11, 24.38], [-5.19, -0.55, 21.41], [-1.28, 5.45, 18.32], [-3.95, 3.46, 27.14], [-4.63, 1.41, 24.38], [-6.17, 3.38, 21.44], [-1.01, 1.69, 18.44]], "largest_force_eV_per_A": 0.067}, "notes_on_the_results": {"warnings": ["The joined cell has rearranged, moving an atom of La in La by 4.2 Å, and another search could end elsewhere.", "Alone, the slab of La has rearranged, moving an atom of La by 2.2 Å. Its bare levels are that slab's, and the work is measured against it.", "In the joined cell, through much of the slab of La, some distances between neighbours have changed by about 0.3 Å beyond any strain, so it may no longer have the structure that is named."]}, "run_times": ["structure search with the learned potential PET-MAD and D3 (72 atoms): 187 s on 16 vCPUs (AMD EPYC).", "r²SCAN+rVV10 relaxation of a slab in our DFT code (72 atoms): 2,902 s on 16 vCPUs (AMD EPYC).", "r²SCAN+rVV10 single point of a slab in our DFT code, 2 runs (16 to 72 atoms): 93 to 648 s each on 16 vCPUs (AMD EPYC).", "r²SCAN+rVV10 relaxation of a slab in our DFT code, 4 runs (56 to 72 atoms): 46 to 1,003 s each on 16 vCPUs (AMD EPYC).", "r²SCAN+rVV10 single point of a slab in our DFT code, 3 runs (56 to 72 atoms): 44 to 232 s each on 16 vCPUs (AMD EPYC, Intel Xeon).", "r²SCAN+rVV10 relaxation of a slab in our DFT code (16 atoms): 196 s on 16 vCPUs (AMD EPYC)."]}